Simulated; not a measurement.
{"title": "Selective deposition: HfCl₄ [hafnium tetrachloride] on a layer of the inhibitor SiMe₃(NMe₂) [(dimethylamino)trimethylsilane] on amorphous Ta₂O₅ with 4.7 OH per nm²", "layer": {"each_molecule_binds_by": "SiMe₃(NMe₂) + H* → SiC₃H₉* + C₂H₇N", "molecules_in_the_full_cell": 5, "molecules_per_nm2": 3.9, "note": "The layer is taken as given here, whether or not it would form and last at a process's temperature."}, "notation": "A star marks what is bound to the surface, and an inhibitor's group is written as its formula in square brackets.", "series": [{"series": "Selective deposition: HfCl₄ [hafnium tetrachloride] on a layer of SiMe₃(NMe₂) [(dimethylamino)trimethylsilane] on each surface", "what_changes": "the surface"}, {"series": "Selective deposition: each precursor on a layer of SiMe₃(NMe₂) [(dimethylamino)trimethylsilane] on amorphous Ta₂O₅ with 4.7 OH per nm²", "what_changes": "the precursor"}, {"series": "Selective deposition: HfCl₄ [hafnium tetrachloride] on a layer of each inhibitor on amorphous Ta₂O₅ with 4.7 OH per nm²", "what_changes": "the inhibitor"}], "method": {"slab": "The slab was cut from a glass that the learned potential PET-MAD-S 1.6 quenched from the melt, and that r²SCAN+rVV10 relaxed to zero stress. Its lower part is held, and carries three split water molecules. That potential placed the water, and annealed the slab, and r²SCAN+rVV10 then chose among several forms. Learned potentials proposed the layer's packing. For this record DFT relaxed all but the 49 held atoms of the slab's 162 (Ta₂₄Si₅C₁₅H₅₂O₆₆), in a periodic cell of 11.13 by 11.42 Å at 92° (1.27 nm²) that is 30 Å high. Those atoms and that height are the full layer's.", "dft": "Plane-wave PAW DFT, with a cutoff of 540 eV (around which the plane waves fade out), the Γ point alone, Gaussian smearing of 0.01 eV and a dipole correction. Each gas is one molecule in a box, at the same cutoff. Structures were converged on r²SCAN+rVV10's own forces, to 0.05 eV/Å, or at worst 0.1, unless a doubt says otherwise, by our optimiser, in which a learned potential only chooses the next point. Each energy is then a single point with a search for lower electronic states, magnetic ones included. The values in HSE06-D3(BJ), optB88-vdW, rev-vdW-DF2 and ωB97M-V are such single points on r²SCAN+rVV10's structures, and not those methods' own minima or saddles.", "search": "The structures were proposed by the potential PET-MAD (PET-MAD-S 1.6, learned from r²SCAN without spin), with D3(BJ) added. For binding, the whole precursor was dropped on the layer from up to 32 starts, and the lowest were briefly annealed with the layer. A reaction's own start counts as bound too, unless the potential's way in to it has a hump that would hinder it. A lower start behind such a hump is noted, or listed as a reaction if it binds by over 1.8 eV. Each search's energies count from the lowest, in DFT, of a few forms of the layer alone, among them any lower one that it had itself made. These reactions were searched, unless a note says otherwise: the sort that is fastest on the clean face and up to two others, at the roomiest places that the layer leaves, and the likeliest of a few sorts of attack on the inhibitor. For each, the precursor was lowered into the layer from up to 32 starts, held with its bonds half made, and annealed. The lowest structures were climbed to saddles, or scanned along those bonds. Where the top was low, the precursor was also drawn back out by stages, to look for a higher point on its way in. DFT then converged the best path's top and its products, but didn't follow the path between them. A saddle has a negative curvature in DFT along the reacting bonds, and may have soft unstable motions besides. Where none was reached, the top is a structure that springs held, without the springs' energy, which can lie above or below the true saddle. Where the way in has a top too, the values are for the one whose free energy at 500 K is estimated to be higher, and each rate takes whichever is higher by its own method and temperature. One search or more was repeated with springs that keep the face's reacting atoms or the attacked inhibitor in place, as its first path had strayed. That can also bar a real path, such as one that pulls an atom out of the face. A second learned potential also annealed some of the best structures, and its structure is used where DFT found that clearly lower. A lower pose or path, or another reaction altogether, may exist.", "states": "All of these are r²SCAN+rVV10's, unless a key names another method. An atom's number is its place in the cell, and a bonded neighbour is any atom within about 1.3 times the sum of the covalent radii, which at a saddle can be a mere contact. Energies count from the surface before the step, with any arriving gas far away. A slab's gap and edges are those of the whole thin slab at its k-points, surface states and underside included, so they aren't the material's own. The dipole is the whole cell's, and is positive where its positive end is on top. The room above a site is the mean distance to the inhibitors' nearest heavy atom from points 1.5, 3 and 4.5 Å above it, each counted up to 6 Å. Positions are those of the precursor and the atoms that hold it, with the vacuum along +z.", "rates": "Rates are by transition-state theory, from each named method's energies on r²SCAN+rVV10's structures, with a value for each temperature. The spread is the range of the methods' logarithms. rev-vdW-DF2 and optB88-vdW are close kin, so their agreement shows little. Gases are ideal, with their translation, rigid rotation, symmetry number and spin. Calculated vibrations are r²SCAN+rVV10's harmonic ones, of the whole molecule and of the surface's light atoms that it engages. A small imaginary one counts as real, and any under 50 cm⁻¹ is raised to that. Vibrations from the clean face are r²SCAN+rVV10's harmonic ones for the same sort of state without the inhibitor, so they leave out any entropy that crowding takes. Estimated vibrations come from a rule of ours, which turns a gas's rigid motions into soft vibrations and is fitted to calculated ones, so their prefactors are only typical ones. On 919 calculated states, most of them outside that fit, it misses the free energy's thermal part by 12% on average (about 13-fold in a rate at 280 °C), and by far more with bulky ligands, so it's shifted to match a like calculated state where there is one. Every site is taken to cover 0.2 nm², to match the calculated one, to ignore its neighbours and to trap each molecule that strikes it while it's empty. Desorption follows from that by detailed balance. “At once” marks a constant over kT/h, about 10¹³ s⁻¹, where this theory fails and no spread is given. A reaction's rate is how fast an unreacted site is converted for good, if that were its only reaction. A product can fall back until its by-product leaves, or until a further step uses it up, which is assumed to take a second. Only the time that a site spends unreacted is counted, so a rate can exceed that step's. The rate includes the wait for a molecule, so it can't exceed the collisions, and methods that all reach that limit may still differ on the barrier. Tunnelling, other conformers and a weakly bound molecule's free gliding are left out, so the spread isn't the whole error. These are single steps on an ideal face, and not rates of growth."}, "known_errors": ["This method's transition states missed our check against measurements: r²SCAN+rVV10 put 18 of 19, mostly of small molecules on silicon and metals, lower against the gas than experiments do, and was off by 0.38 eV on average (76% of their mean size, or 3.7 decades in a rate at 250 °C), and rev-vdW-DF2 by 0.30 eV (59%). A second check judged r²SCAN+rVV10's mean errors by pass marks that we fixed beforehand. Its measurements are mostly of small molecules, and its desorptions mostly of weakly bound ones, near 200 K. The 55 free-energy barriers to desorption from metals were 22% off, mostly too high, which passes, but is no better than guessing one value for all (rev-vdW-DF2 was 30% off, mostly too low, and misses). Without Au and Ag r²SCAN+rVV10's error is 32%, which would miss. The 31 on bare oxides and graphite were 18% off, which passes (rev-vdW-DF2 was 29% off, and misses). The 20 prefactors of desorption were 1.5 decades off, mostly too high, which only just passes, but is no better than guessing one value for all. The 16 free-energy barriers to a first reaction on metals were 26% off, mostly too low, which misses (rev-vdW-DF2 was 26% off, mostly too low, and misses). The 14 free-energy barriers to a layer's decomposition on metals were 51% off, mostly too high, which misses, and is no better than guessing one value for all (rev-vdW-DF2 was 50% off, and misses). The worst was four times too high, in a perfect layer that left its fragments no free site, and 3 more layers gave no value. The 10 chances that a precursor reacts at a collision were 4.2 decades off, too high in 8, which misses, and is no better than guessing one value for all (rev-vdW-DF2 was 4.0 decades off, too high in 8, and misses). About half of those references are our estimates from the dose that saturates a face, whereas the calculation is for its best site. The 12 chances that H₂ or CH₄ reacts at a collision with a metal were 1.6 decades off, too high in 12, which passes (rev-vdW-DF2 was 1.0 decades off, too high in 10, and passes). The 43 full layers' densities were 27% off, which misses. On metals the outcome was right for 42 of 43 molecules that react on heating, and 18 of 27 that leave whole, which misses. Another 5 of its slowest cases hadn't ended. No rate was checked for a precursor of Mo, Ru or Hf, on a native oxide, or for any precursor on a layer.", "The layer is one packing in a small periodic cell, on an ideal slab, and a missing molecule repeats in every cell. A real layer has a range of gaps, and boundaries and dirt, and can spread aside to make room. A co-reactant can also change it, as by hydrolysing a silane's remaining ligands. So these numbers don't say whether a real film grows. No barrier in a layer has been checked against a measurement.", "Forty cases on layers were searched again, from another seed and with twice the effort. In r²SCAN+rVV10, 76 bound states moved by 0.06 eV on average (5% of the binding), and three were lower by 0.2 to 0.9 eV. 126 reactions' tops moved by 0.15 eV (13% of their mean distance from the gas's level): 12 were lower by 0.2 to 1.3 eV, and 14 higher by 0.2 to 1.0. So the fastest rate at 250 °C moved over a hundredfold on 17 of 75 faces. Both searches share their potentials and their rules for sites, and can miss the same path.", "Outside the rates, energies are electronic ones, extrapolated to no smearing, with no zero-point, thermal or entropy terms and no spin–orbit coupling. They hold for this slab and coverage, and the slab's size wasn't varied for this case.", "These are calculated steps on ideal slabs, and no forecast of whether or where a film grows, even where the methods agree. A rule that we built on such steps called 22 of 50 published cases of selective deposition rightly (44%), where always saying “no selectivity” gets 25.", "The Ta₂O₅ slab isn't in its lowest form. The values here count from the slab as it was prepared, unless they say otherwise."], "doubts": ["This is one patch of 1.3 nm² of one glass, whose sites differ from each other and from other patches'."], "on_the_full_layer": {"the_layer_alone": {"room_above_the_roomiest_site_Å": 2.4, "gap_eV": {"r²SCAN+rVV10": 3.76, "HSE06-D3(BJ)": 4.77}, "band_edges_from_the_vacuum_eV": {"r²SCAN+rVV10": {"highest_filled": -6.34, "lowest_empty": -2.58}, "HSE06-D3(BJ)": {"highest_filled": -7.01, "lowest_empty": -2.24}}, "dipole_e_Å": 0.6}, "binding": {"value": {"quantity": "adsorption energy of the whole precursor, which is negative where it binds", "eV": {"r²SCAN+rVV10": -0.41, "HSE06-D3(BJ)": -0.57, "optB88-vdW": -0.6, "rev-vdW-DF2": -0.4, "ωB97M-V": -0.48}, "agreement": "The slab's 5 methods with dispersion agree on the sign, and span 0.20 eV, or 49% of r²SCAN+rVV10's value."}, "held_by": "no bond or hydrogen bond, going by distances", "shortest_distances_Å": {"its Cl to an inhibitor's H": 2.93}, "height_of_its_Hf_above_the_undisturbed_layer's_highest_heavy_atom_Å": 1.4, "bader_charge_of_the_bound_molecule_e": 0.01}, "reactions": [{"sort": "exchange of its Cl with the face's O–H", "equation": "O–H* + HfCl₄ → O–HfCl₃* + HCl"}, {"sort": "an attack across the Si–O bond that anchors the inhibitor", "equation": "O–[C₃H₉Si]* + HfCl₄ → O–HfCl₃* + [C₃H₉Si]Cl"}], "not_searched": ["The clean face's reaction HfCl₄ → HfCl₃* + Cl* wasn't searched here."], "rates": {"celsius": [150, 250, 350], "gas_pressure_Pa": 10, "log10_collisions_with_a_site_per_second": [4.2, 4.1, 4.1], "the_whole_molecule": {"vibrations": "estimated", "entropy_of_adsorption_J_per_mol_K_at_250_C_and_1_bar": -164, "desorption": {"log10_rate_constant_per_second": {"r²SCAN+rVV10": [12.9, "at once", "at once"], "rev-vdW-DF2": ["at once", "at once", "at once"], "optB88-vdW": [10.6, 11.8, 12.5], "HSE06-D3(BJ)": [11.0, 12.1, 12.7], "ωB97M-V": [12.1, 13.0, "at once"]}}, "log10_share_of_sites_taken_if_it_did_not_react": {"r²SCAN+rVV10": [-8.7, -9.5, -10.0], "rev-vdW-DF2": [-8.9, -9.6, -10.1], "optB88-vdW": [-6.5, -7.7, -8.4], "HSE06-D3(BJ)": [-6.8, -7.9, -8.7], "ωB97M-V": [-8.0, -8.9, -9.5], "spread": [2.4, 1.9, 1.7]}}, "reactions": [{"equation": "O–H* + HfCl₄ → O–HfCl₃* + HCl"}, {"equation": "O–[C₃H₉Si]* + HfCl₄ → O–HfCl₃* + [C₃H₉Si]Cl, where the inhibitor's group is in square brackets", "vibrations": "estimated", "over_its_transition_state_from_the_bound_molecule": {"log10_prefactor_per_second_at_250_C": 12.1, "arrhenius_activation_energy_eV_at_250_C": {"r²SCAN+rVV10": 2.43, "rev-vdW-DF2": 2.41, "optB88-vdW": 2.44, "HSE06-D3(BJ)": 2.42, "ωB97M-V": 2.43}, "log10_rate_constant_per_second": {"r²SCAN+rVV10": [-16.8, -11.3, -7.5], "rev-vdW-DF2": [-16.6, -11.1, -7.4], "optB88-vdW": [-17.0, -11.4, -7.6], "HSE06-D3(BJ)": [-16.7, -11.2, -7.4], "ωB97M-V": [-16.8, -11.3, -7.5], "spread": [0.4, 0.3, 0.2]}}, "log10_reverse_rate_constant_per_second": {"r²SCAN+rVV10": [-4.0, -0.7, 1.5], "rev-vdW-DF2": [-0.8, 1.9, 3.7], "optB88-vdW": [-1.5, 1.3, 3.2], "HSE06-D3(BJ)": [-3.4, -0.2, 1.9], "ωB97M-V": [-5.7, -2.1, 0.3], "spread": [4.9, 4.0, 3.4]}, "log10_chance_that_a_colliding_molecule_reacts_before_it_leaves": {"r²SCAN+rVV10": [-29.7, -24.9, -21.6], "rev-vdW-DF2": [-29.6, -24.8, -21.5], "optB88-vdW": [-27.6, -23.2, -20.1], "HSE06-D3(BJ)": [-27.7, -23.2, -20.2], "ωB97M-V": [-28.9, -24.3, -21.0], "spread": [2.1, 1.7, 1.5]}, "log10_rate_per_site_per_second_if_it_were_the_only_reaction": {"r²SCAN+rVV10": [-25.6, -20.8, -17.5], "rev-vdW-DF2": [-25.5, -20.7, -17.4], "optB88-vdW": [-23.4, -19.1, -16.1], "HSE06-D3(BJ)": [-23.5, -19.1, -16.1], "ωB97M-V": [-24.8, -20.1, -17.0], "spread": [2.2, 1.7, 1.4]}}]}}, "on_the_layer_with_one_molecule_missing": {"the_layer_alone": {"room_above_the_roomiest_site_Å": 3.9, "gap_eV": {"r²SCAN+rVV10": 3.75, "HSE06-D3(BJ)": 4.75}, "band_edges_from_the_vacuum_eV": {"r²SCAN+rVV10": {"highest_filled": -6.32, "lowest_empty": -2.57}, "HSE06-D3(BJ)": {"highest_filled": -6.97, "lowest_empty": -2.22}}, "dipole_e_Å": 0.6}, "binding": {"value": {"quantity": "adsorption energy of the whole precursor, which is negative where it binds", "eV": {"r²SCAN+rVV10": -0.87, "HSE06-D3(BJ)": -1.01, "optB88-vdW": -0.83, "rev-vdW-DF2": -0.6, "ωB97M-V": -0.98}, "agreement": "The slab's 5 methods with dispersion agree on the sign, and span 0.41 eV, or 47% of r²SCAN+rVV10's value."}, "held_by": "bonding of its Hf to the face's O and hydrogen bonding of its Cl to the face's H", "shortest_distances_Å": {"its Cl to the face's H": 2.1, "its Hf to the face's O": 2.19}, "height_of_its_Hf_above_the_undisturbed_layer's_highest_heavy_atom_Å": 0.0, "bader_charge_of_the_bound_molecule_e": -0.06}, "reactions": [{"sort": "exchange of its Cl with the face's O–H", "equation": "O–H* + HfCl₄ → O–HfCl₃* + HCl"}, {"sort": "an attack across the Si–O bond that anchors the inhibitor", "equation": "O–[C₃H₉Si]* + HfCl₄ → O–HfCl₃* + [C₃H₉Si]Cl"}], "not_searched": ["The clean face's reaction HfCl₄ → HfCl₃* + Cl* wasn't searched here."], "rates": {"celsius": [150, 250, 350], "gas_pressure_Pa": 10, "log10_collisions_with_a_site_per_second": [4.2, 4.1, 4.1], "the_whole_molecule": {"vibrations": "estimated", "entropy_of_adsorption_J_per_mol_K_at_250_C_and_1_bar": -183, "desorption": {"log10_prefactor_per_second_at_250_C": 17.5, "arrhenius_activation_energy_eV_at_250_C": {"r²SCAN+rVV10": 0.84, "rev-vdW-DF2": 0.57, "optB88-vdW": 0.8, "HSE06-D3(BJ)": 0.98, "ωB97M-V": 0.95}, "log10_rate_constant_per_second": {"r²SCAN+rVV10": [7.5, 9.4, 10.7], "rev-vdW-DF2": [10.7, 12.0, 12.9], "optB88-vdW": [8.0, 9.8, 11.0], "HSE06-D3(BJ)": [5.8, 8.0, 9.5], "ωB97M-V": [6.2, 8.3, 9.8], "spread": [4.9, 4.0, 3.4]}}, "log10_share_of_sites_taken_if_it_did_not_react": {"r²SCAN+rVV10": [-3.3, -5.3, -6.6], "rev-vdW-DF2": [-6.5, -7.9, -8.8], "optB88-vdW": [-3.8, -5.7, -6.9], "HSE06-D3(BJ)": [-1.6, -3.9, -5.4], "ωB97M-V": [-2.0, -4.2, -5.7], "spread": [4.9, 4.0, 3.4]}}, "reactions": [{"equation": "O–H* + HfCl₄ → O–HfCl₃* + HCl"}, {"equation": "O–[C₃H₉Si]* + HfCl₄ → O–HfCl₃* + [C₃H₉Si]Cl, where the inhibitor's group is in square brackets", "vibrations": "estimated", "over_its_transition_state_from_the_bound_molecule": {"log10_prefactor_per_second_at_250_C": 13.1, "log10_rate_constant_per_second": {"r²SCAN+rVV10": [-11.5, -6.8, -3.6], "rev-vdW-DF2": [-10.9, -6.3, -3.2], "optB88-vdW": [-11.0, -6.4, -3.3], "HSE06-D3(BJ)": [-12.6, -7.7, -4.4], "ωB97M-V": [-10.4, -5.9, -2.8], "spread": [2.2, 1.8, 1.6]}}, "log10_rate_per_site_per_second_if_it_were_the_only_reaction": {"r²SCAN+rVV10": [-14.8, -12.1, -10.2], "rev-vdW-DF2": [-17.5, -14.2, -12.0], "optB88-vdW": [-14.9, -12.1, -10.2], "HSE06-D3(BJ)": [-14.2, -11.6, -9.8], "ωB97M-V": [-12.4, -10.1, -8.6], "spread": [5.1, 4.1, 3.4]}}]}}, "run_times": ["annealing of the layer with the learned potential PET-MAD and D3(BJ), 2 runs (150 to 162 atoms): 467 to 491 s each on 16 vCPUs (AMD EPYC, Intel Xeon).", "search for the precursor's poses on the layer with the learned potential PET-MAD and D3(BJ), 2 runs (155 to 167 atoms): 602 to 635 s each on 16 vCPUs (AMD EPYC).", "search for the precursor's reaction in the layer with the learned potential PET-MAD and D3(BJ), 5 runs (155 to 167 atoms): 2,599 to 3,124 s each on 16 vCPUs (AMD EPYC).", "r²SCAN+rVV10 relaxation of a molecule in the DFT code, with the learned potential PET-MAD choosing the steps, 4 runs (2 to 14 atoms): 15 to 86 s each on 8 vCPUs (AMD EPYC, Intel Xeon).", "r²SCAN+rVV10 single point of a molecule in the DFT code, with a search for lower electronic states, 4 runs (2 to 14 atoms): 16 to 85 s each on 8 vCPUs (AMD EPYC, Intel Xeon).", "r²SCAN+rVV10 relaxation, with the learned potential PET-MAD choosing the steps, 17 runs (141 to 167 atoms): 44 to 563 s each on 16 vCPUs (AMD EPYC, Intel Xeon).", "anneals by molecular dynamics, and relaxations with a learned potential, and not DFT, 6 runs (155 to 167 atoms): 59 to 216 s each on one shared H100.", "r²SCAN+rVV10 single point, with a search for lower electronic states, 15 runs (141 to 167 atoms): 114 to 426 s each on 16 vCPUs (AMD EPYC, Intel Xeon).", "r²SCAN+rVV10 search for a saddle in the DFT code, with the learned potential PET-MAD choosing the steps, 4 runs (155 to 167 atoms): 97 to 510 s each on 16 vCPUs (AMD EPYC, Intel Xeon).", "rev-vdW-DF2 single point, with a search for lower electronic states, 2 runs (150 to 162 atoms): 76 to 98 s each on 16 vCPUs (AMD EPYC).", "optB88-vdW single point, with a search for lower electronic states, 2 runs (150 to 162 atoms): 85 to 102 s each on 16 vCPUs (AMD EPYC).", "HSE06-D3(BJ) single point, with a search for lower electronic states, 2 runs (150 to 162 atoms): 18 to 19 s each on one H200.", "ωB97M-V single point, with a search for lower electronic states, 2 runs (150 to 162 atoms): 50 to 53 s each on one H200.", "rev-vdW-DF2 single point of a molecule in the DFT code, with a search for lower electronic states, 4 runs (2 to 14 atoms): 15 to 61 s each on 8 vCPUs (AMD EPYC, Intel Xeon).", "optB88-vdW single point of a molecule in the DFT code, with a search for lower electronic states, 4 runs (2 to 14 atoms): 11 to 62 s each on 8 vCPUs (AMD EPYC, Intel Xeon).", "HSE06-D3(BJ) single point of a molecule in the DFT code, with a search for lower electronic states, 4 runs (2 to 14 atoms): 14 to 80 s each on 8 vCPUs (AMD EPYC, Intel Xeon).", "ωB97M-V single point of a molecule in the DFT code, with a search for lower electronic states, 4 runs (2 to 14 atoms): 35 to 238 s each on 8 vCPUs (AMD EPYC, Intel Xeon).", "rev-vdW-DF2 single points on 6 structures in the DFT code, with a search for lower electronic states (167 atoms): 1,211 s on 16 vCPUs (Intel Xeon).", "optB88-vdW single points on 6 structures in the DFT code, with a search for lower electronic states (167 atoms): 582 s on 16 vCPUs (Intel Xeon).", "HSE06-D3(BJ) single points on 6 structures in the DFT code, with a search for lower electronic states (167 atoms): 152 s on one H100.", "ωB97M-V single points on 6 structures in the DFT code, with a search for lower electronic states (167 atoms): 367 s on one H100.", "rev-vdW-DF2 single points on 7 structures in the DFT code, with a search for lower electronic states (155 atoms): 479 s on 16 vCPUs (AMD EPYC).", "optB88-vdW single points on 7 structures in the DFT code, with a search for lower electronic states (155 atoms): 464 s on 16 vCPUs (AMD EPYC).", "HSE06-D3(BJ) single points on 7 structures in the DFT code, with a search for lower electronic states (155 atoms): 163 s on one H100.", "ωB97M-V single points on 7 structures in the DFT code, with a search for lower electronic states (155 atoms): 438 s on one H100.", "r²SCAN+rVV10 force constants by finite differences in the DFT code, 2 runs (150 to 155 atoms): 185 to 567 s each on 16 vCPUs (AMD EPYC).", "r²SCAN+rVV10 force constants by finite differences in the DFT code (5 atoms): 127 s on 8 vCPUs (AMD EPYC)."]}